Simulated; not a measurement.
{"material": "amorphous Hf₅₀Zr₃₆Mg₁₄ oxide", "family": "amorphous high-κ oxides", "design": {"base": "Hf", "second": "Mg", "second_percent": 14, "third": "Zr", "third_percent": 36, "fourth": null, "fourth_percent": 0, "nitrogen": 0}, "nominal_atomic_percent": {"Hf": 17.48, "Mg": 4.9, "O": 65.03, "Zr": 12.59}, "method": "One cell of this glass, which learned potentials quenched from the melt and DFT then relaxed. One cell's values scatter about the glass's. Springs kept the hot anions from pairing. So fast a quench leaves more disorder than a real glass has, and the composition may really crystallise or unmix. VASP then calculated the cells in r²SCAN+rVV10 at one k-point, without spin. A cell counts as relaxed if no force is over 0.15 eV/Å. A learned potential proposes how the ions follow a strain or a field, and directions in which it slides are pinned. That can leave one cell's modulus a fifth too high. The moduli are Voigt's averages, an upper bound. Neighbours are counted within 1.32 times the cation's usual distance to its three nearest anions, and their means are over the cations. The mean bond length averages each kind of bond's median. The formation energy is from the elements' crystals and molecules, whose runs had their own cutoff and k-meshes, with no correction. The electrons' responses are plain r²SCAN's. The spectrum is of independent electrons on a finer mesh, with the empty bands raised by HSE06's shift. Tauc's line is fitted where α is 30,000 to 200,000 per cm, and no gap is given where it ends well below the cells' lowest transitions. The index is at 633 nm, from ε∞ in a finite field, with that spectrum's dispersion.", "check_against_measurements": {"summary": "Against measurements on dense films and bulk glasses of oxides and oxynitrides, this method's mean error, and its root-mean-square error in a change, were: density 1% low and 5% (45 cases); Young's modulus 18% low and 21% (29 cases); index 1% high and 3% (34 cases); dielectric constant κ 3% low and 37% (76 cases); Tauc gap 13% low and 23% (31 cases, and 1 with no value). Over amorphous materials of all sorts, they were 1% high and 2% for 50 bond lengths, and 1% high and 13% for 53 coordination numbers. No formation energy or thermal conductivity was compared.", "properties": {"density": {"bar": "met", "least_change_taken_as_resolved": "12%"}, "Young's modulus": {"bar": "missed, with an error in a change of 21% (23% among films), against a bar of 11% and 64% for predicting no change", "least_change_taken_as_resolved": "26%"}, "refractive index": {"bar": "missed, with an error in a change of 4.1% among films, against a bar of 3.5% and 19% for predicting no change", "least_change_taken_as_resolved": "7%"}, "dielectric constant κ": {"bar": "missed, with an error in a change of 37% (45% among films), against a bar of 15% and 90% for predicting no change", "least_change_taken_as_resolved": "57%"}, "Tauc gap": {"bar": "missed, with an error in a change of 23%, against a bar of 9% and 39% for predicting no change", "least_change_taken_as_resolved": "26%"}, "mean bond length": {"bar": "missed, with an error in a change of 2.7% among films, against a bar of 2% and 22% for predicting no change", "least_change_taken_as_resolved": "4%"}, "mean coordination number": {"bar": "missed, with an error in a change of 13% (15% among films), against a bar of 10% and 69% for predicting no change", "least_change_taken_as_resolved": "17%"}}}, "known_limit": "In the comparison with measurements, five of nine films with much La or Zr had a calculated κ of 1.6 to 1.8 times the measured one, though two of LaLuO₃ had a third too little. So a rise in κ that comes from adding either may not be real.", "atoms_in_the_cell": {"Hf": 18, "Mg": 5, "O": 67, "Zr": 13}, "density_g_per_cm3": 7.4, "youngs_modulus_gpa": 160.959, "mean_coordination": 6.278, "mean_bond_length_angstrom": 2.108, "formation_energy_ev_per_atom": -3.633, "static_dielectric_constant": 18.866, "refractive_index": 2.098, "tauc_gap_ev": 5.358, "bulk_modulus_gpa": 131.014, "shear_modulus_gpa": 62.135, "electronic_dielectric_constant": 4.268, "hse06_gap_between_levels_at_gamma_ev": 5.166, "failures": [], "structure_from_the_learned_potential": {"cubic_cell_side_angstrom": 10.794, "positions_angstrom": {"Hf": [[4.219, 3.752, 8.934], [10.74, 1.271, 3.774], [8.387, 1.209, 5.839], [5.567, 6.14, 3.469], [9.829, 9.45, 8.501], [1.467, 2.946, 10.179], [1.672, 6.621, 9.86], [5.077, 6.747, 6.993], [1.566, 10.182, 10.347], [9.474, 4.871, 9.629], [8.938, 4.707, 3.547], [9.089, 9.872, 1.073], [1.653, 7.998, 7.106], [6.793, 9.462, 7.307], [3.523, 5.368, 1.139], [3.379, 10.385, 5.041], [7.366, 1.652, 9.023], [8.323, 6.566, 6.294]], "Mg": [[1.066, 4.135, 2.105], [2.845, 3.323, 4.452], [0.681, 0.764, 7.071], [4.359, 8.569, 9.488], [6.293, 0.4, 0.964]], "O": [[9.423, 2.795, 3.286], [8.12, 0.76, 10.769], [8.497, 9.12, 9.971], [0.176, 9.08, 0.548], [4.674, 1.352, 1.622], [9.483, 4.9, 5.512], [9.798, 8.952, 2.815], [1.43, 10.637, 3.943], [3.459, 7.577, 7.921], [3.827, 1.594, 4.084], [10.455, 6.416, 10.419], [7.592, 5.712, 10.004], [1.83, 4.574, 5.562], [2.673, 3.489, 0.925], [6.992, 2.349, 4.747], [3.222, 10.129, 9.195], [2.471, 4.754, 9.6], [2.647, 4.804, 3.124], [7.475, 10.254, 2.283], [1.562, 5.998, 1.037], [0.941, 8.502, 8.999], [8.474, 0.145, 7.693], [0.254, 9.54, 6.666], [7.741, 2.609, 7.255], [5.036, 2.398, 7.375], [2.826, 9.854, 1.155], [8.574, 8.31, 7.43], [5.652, 9.191, 0.325], [8.308, 3.214, 10.107], [2.91, 2.182, 8.935], [4.135, 10.013, 3.234], [7.11, 10.407, 5.476], [4.277, 6.522, 5.108], [10.386, 1.856, 5.806], [0.663, 6.957, 5.62], [9.045, 7.811, 4.817], [8.57, 7.687, 1.229], [10.547, 5.539, 2.864], [10.046, 0.768, 1.852], [8.258, 4.537, 1.633], [6.77, 5.439, 6.967], [9.43, 10.637, 4.58], [4.921, 3.947, 4.626], [4.731, 10.038, 6.548], [7.297, 5.619, 4.315], [1.202, 7.738, 3.161], [1.204, 6.19, 7.915], [2.488, 8.615, 5.335], [2.544, 0.742, 6.534], [6.968, 2.357, 1.705], [4.444, 4.855, 7.336], [6.016, 0.127, 8.668], [10.628, 3.538, 0.512], [6.551, 7.836, 5.998], [4.858, 5.012, 10.367], [3.739, 6.879, 2.635], [6.015, 7.952, 8.61], [5.969, 6.543, 1.284], [5.25, 4.35, 2.175], [0.134, 3.66, 8.579], [1.487, 2.382, 3.141], [6.053, 8.105, 3.3], [0.235, 0.307, 8.981], [1.62, 1.183, 0.449], [9.394, 5.733, 7.851], [5.836, 2.738, 9.853], [3.383, 7.396, 10.777]], "Zr": [[4.054, 0.662, 7.929], [8.968, 2.402, 1.195], [4.369, 8.614, 1.798], [5.531, 2.518, 3.21], [6.575, 4.299, 0.439], [2.312, 6.379, 4.308], [7.694, 9.124, 3.964], [0.283, 4.784, 6.795], [2.854, 0.876, 2.189], [10.614, 7.233, 1.66], [6.096, 3.664, 6.253], [0.135, 8.853, 4.535], [7.089, 7.561, 10.677]]}}, "structure_relaxed_by_dft": {"cubic_cell_side_angstrom": 10.786, "positions_angstrom": {"Hf": [[4.212, 3.747, 8.929], [10.733, 1.265, 3.772], [8.387, 1.22, 5.834], [5.556, 6.118, 3.45], [9.83, 9.445, 8.511], [1.455, 2.931, 10.176], [1.669, 6.617, 9.853], [5.079, 6.76, 6.972], [1.575, 10.164, 10.354], [9.463, 4.866, 9.621], [8.917, 4.696, 3.552], [9.075, 9.868, 1.079], [1.651, 7.994, 7.099], [6.801, 9.465, 7.311], [3.504, 5.34, 1.122], [3.382, 10.373, 5.034], [7.385, 1.646, 9.014], [8.33, 6.571, 6.287]], "Mg": [[1.056, 4.132, 2.114], [2.848, 3.329, 4.452], [0.682, 0.766, 7.076], [4.358, 8.556, 9.476], [6.28, 0.393, 0.953]], "O": [[9.413, 2.786, 3.292], [8.121, 0.756, 10.765], [8.468, 9.12, 9.956], [0.157, 9.072, 0.529], [4.669, 1.336, 1.632], [9.478, 4.905, 5.502], [9.776, 8.941, 2.808], [1.441, 10.629, 3.928], [3.462, 7.588, 7.903], [3.823, 1.594, 4.088], [10.446, 6.406, 10.404], [7.588, 5.698, 9.982], [1.834, 4.582, 5.554], [2.663, 3.455, 0.94], [7.002, 2.36, 4.732], [3.231, 10.121, 9.201], [2.472, 4.748, 9.646], [2.641, 4.8, 3.117], [7.456, 10.251, 2.286], [1.551, 6.001, 1.044], [0.95, 8.496, 8.999], [8.482, 0.157, 7.698], [0.252, 9.534, 6.672], [7.717, 2.61, 7.247], [5.001, 2.405, 7.348], [2.809, 9.836, 1.169], [8.582, 8.311, 7.425], [5.643, 9.185, 0.32], [8.304, 3.206, 10.091], [2.896, 2.176, 8.929], [4.141, 10.0, 3.236], [7.116, 10.413, 5.486], [4.276, 6.523, 5.101], [10.383, 1.859, 5.805], [0.654, 6.952, 5.622], [9.039, 7.803, 4.807], [8.567, 7.681, 1.209], [10.532, 5.532, 2.877], [10.039, 0.763, 1.86], [8.256, 4.535, 1.631], [6.77, 5.451, 6.945], [9.432, 10.622, 4.59], [4.921, 3.953, 4.611], [4.734, 10.024, 6.541], [7.281, 5.615, 4.315], [1.199, 7.741, 3.153], [1.229, 6.177, 7.912], [2.473, 8.604, 5.323], [2.538, 0.722, 6.53], [6.954, 2.36, 1.691], [4.459, 4.868, 7.346], [6.019, 0.137, 8.656], [10.614, 3.54, 0.519], [6.559, 7.85, 5.987], [4.856, 5.011, 10.351], [3.741, 6.859, 2.618], [6.016, 7.945, 8.6], [5.99, 6.521, 1.279], [5.233, 4.339, 2.155], [0.139, 3.656, 8.58], [1.479, 2.388, 3.149], [6.048, 8.086, 3.285], [0.233, 0.316, 8.989], [1.609, 1.174, 0.453], [9.402, 5.734, 7.841], [5.831, 2.731, 9.824], [3.38, 7.39, 10.757]], "Zr": [[4.052, 0.663, 7.926], [8.958, 2.402, 1.202], [4.365, 8.601, 1.797], [5.533, 2.513, 3.206], [6.571, 4.293, 0.431], [2.306, 6.383, 4.303], [7.678, 9.114, 3.967], [0.284, 4.777, 6.788], [2.839, 0.883, 2.196], [10.599, 7.22, 1.663], [6.089, 3.676, 6.249], [0.131, 8.851, 4.534], [7.081, 7.554, 10.653]]}}, "run_times": ["melt and quench on the learned potential PET-MAD-S 1.6 (with VASP's single points, to correct its pressure), 6 runs (97 to 103 atoms): 5,997 to 11,158 s each on 4 vCPUs (AMD EPYC).", "r²SCAN+rVV10 relaxation in VASP, 6 runs (97 to 103 atoms): 343 to 648 s each on 16 vCPUs (AMD EPYC).", "r²SCAN response to a field in VASP, 4 runs (103 atoms): 1,834 to 3,038 s each on 16 vCPUs (AMD EPYC).", "r²SCAN+rVV10 force constants in VASP, 4 runs (103 atoms): 743 to 3,502 s each on 16 vCPUs (AMD EPYC).", "r²SCAN+rVV10 elastic constants in VASP, 6 runs (97 to 103 atoms): 1,014 to 1,824 s each on 16 vCPUs (AMD EPYC).", "HSE06 levels in VASP, 4 runs (103 atoms): 287 to 367 s each on 16 vCPUs (AMD EPYC).", "r²SCAN optical spectrum in VASP, 4 runs (103 atoms): 700 to 1,117 s each on 16 vCPUs (AMD EPYC)."]}